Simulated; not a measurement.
{"formula": "LiCaVO4", "space_group": "Cmcm", "property": "spin–orbit splittings at the band edges", "method": {"name": "r²SCAN with spin–orbit coupling", "program": "dft", "known_error": "In our tests on 11 semiconductors with no atom heavier than tellurium, r²SCAN's split-off energies were typically 5% under the measured ones (in Carrier and Wei, arXiv:cond-mat/0403409), while its gaps are usually too narrow, and its spin splittings have had only one test against measurement (Sakano et al., arXiv:1205.3005)."}, "notes": ["The bands, and so the gap, were made self-consistent with spin–orbit coupling, with no atom moved.", "The crystal has an inversion, which with time reversal keeps every level twofold, so no band's spins are split.", "Coordinates of k are in the reciprocal axes of the conventional cell.", "The remaining notes are on the crystal's structure and ground state.", "In a chromate or an alkali metal's vanadate, the gap in r²SCAN can be too wide, as four were by 15 to 23% in our tests."], "values": {"r²SCAN_gap_without_the_coupling_eV": 3.98, "r²SCAN_gap_with_the_coupling_eV": 3.98, "valence_top_at": "near k = (0, 0, 0.46)", "conduction_bottom_at": "Γ", "valence_spin_splitting_meV": 0, "valence_spin_splitting_coefficient_α_eV_Å": 0, "conduction_spin_splitting_meV": 0, "conduction_spin_splitting_coefficient_α_eV_Å": 0}, "structure": {"cell": {"a": 5.996, "b": 9.018, "c": 6.597}, "sites": [["Li", "4c", 0, 0.3443, 0.25], ["Ca", "4a", 0, 0, 0], ["V", "4c", 0, 0.638, 0.25], ["O", "8f", 0, 0.2584, 0.536], ["O", "8g", 0.2268, 0.5182, 0.25]], "relaxed_in": "r²SCAN", "starting_structure": "a calculated one, made by putting other elements into a structure from the Materials Project or the Crystallography Open Database and relaxing it with the learned potential PET-OMat"}, "ground_state": {"method": "r²SCAN", "program": "dft", "energy_above_hull_meV_per_atom": 19, "magnetic_order": "none"}, "notes_on_the_results": {"notes": ["Without the coupling, neither edge is a threefold level that lies clear of the other bands, so no split-off energy is given.", "The remaining notes are on the crystal's structure and ground state.", "The crystal lies 19 meV per atom above another structure of this formula, one from our own calculations in space group P2_1/c."]}, "run_times": {"this_property": ["r²SCAN+SOC single point with band energies (14 atoms, 48 k-points, with a search for the band edges over many further k-points): 6 s on 16 vCPUs (AMD EPYC)."]}}